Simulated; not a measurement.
{"formula": "MgAg", "space_group": "Pm-3m", "property": "the thermal expansion, the Grüneisen parameter, and the volume and bulk modulus when warm", "method": {"name": "quasi-harmonic phonons, starting from the crystal as relaxed in r²SCAN", "program": "The DFT code; the learned potential PET-OMAD; the learned potential PET-MAD; the learned potential PET-OMat", "settings": {"functional": "PBEsol", "axes": false}, "run_in": "PBEsol", "by_quantity": ["bulk modulus: PBEsol, Reuss's bound at 300 K, on the crystal relaxed again in that", "Grüneisen parameter, linear thermal expansion: PBEsol, quasi-harmonic to first order, at 300 K, on the crystal relaxed again in that", "heat capacity: PBEsol, quasi-harmonic to first order, at constant pressure, with the electrons' part, if any, at 300 K, on the crystal relaxed again in that"], "in_general": "Phonons at a few wavevectors are calculated with the crystal pulled and pushed, after relaxing it in the chosen functional. Grüneisen's relation gives the expansion, at the volume of 0 K. Further anharmonicity and magnetic disorder are left out. For 50 simple crystals at 300 K, PBEsol and r²SCAN were typically 5–10% off measurement, and one time in ten a quarter off (Adachi, 2009; Corruccini and Gniewek, 1961; others). The DFT code gives the forces and stresses. Our own scripts take the compliance and the phonons by finite differences, and sum over the modes. Learned potentials, on structures that they relaxed, usually guide the choice of wavevectors and swelling.", "caveats": ["Learned potentials only chose its wavevectors and screened its stability.", "Here the full approximation takes each frequency as a straight line in the strain. In our test on seven cubic crystals, a fifth to a third of its rise over the first-order value came from that simplification.", "This first-order formula was chosen here over the full quasi-harmonic one because it matched measured expansions better, and this crystal may have been among those compared."]}, "structure": {"cell": {"a": 3.304}, "sites": [["Mg", "1a", 0, 0, 0], ["Ag", "1b", 0.5, 0.5, 0.5]], "relaxed_in": "r²SCAN", "starting_structure": "a measured one from the Crystallography Open Database"}, "values": {"mean_linear_thermal_expansion_at_300_K_by_PBEsol_in_10⁻⁶/K": 21.0, "mean_linear_thermal_expansion_from_300_to_1000_K_by_PBEsol_in_10⁻⁶/K": null, "mean_Grüneisen_parameter_at_300_K_by_PBEsol": 2.0, "thermal_pressure_coefficient_at_300_K_by_PBEsol_in_MPa/K": 4.45, "Reuss_bulk_modulus_at_300_K_by_PBEsol_in_GPa": "66.7 (and 72.5 at 0 K without vibrations)", "heat_capacity_at_constant_pressure_at_300_K_by_PBEsol_in_J/(K·mol_of_atoms)": 24.8, "volume_at_300_K_with_vibrations_by_PBEsol_in_Å³_per_atom": "18.07 (and 17.70 without them)", "mean_linear_thermal_expansion_at_300_K_in_the_full_quasi-harmonic_approximation_by_PBEsol_in_10⁻⁶/K": 24.0, "share_of_the_positive_part_of_the_expansion_at_300_K_that_modes_with_a_negative_Grüneisen_parameter_cancel_by_PBEsol_in_%": 0}, "notes_on_the_results": {"notes": ["Thermal expansion, quasi-harmonic to first order, in the DFT code with PBEsol, after relaxing the crystal again in that method, to 17.70 Å³ per atom. The phonons are frozen waves at 5 special wavevectors, in supercells of up to 8 atoms, with the crystal pulled and pushed by up to 0.8%. The wavevectors were chosen by the learned potentials PET-OMAD and PET-MAD, which give 23.8 and 22.8 × 10⁻⁶/K for the mean coefficient, on structures that the potentials relaxed and DFT didn't. In our tests such a set typically missed a denser one's mean coefficient by 1%, and one time in ten by 4%.", "At 300 K the mean linear coefficient is 21.0 × 10⁻⁶/K. The mean coefficient is 15.5 at 100 K, 19.8 at 200 K, 21.4 at 400 K, 21.7 at 500 K and 21.9 at 700 K. By 1000 K its mean length has changed by over 1.7%, beyond which this first-order theory isn't trusted. At face value, and if the crystal stays solid, it gives 22.1 at 1000 K, 22.2 at 1300 K and an average of 21.8 from 300 to 1000 K, which isn't counted as a result. The modes and the stiffness are kept as at 0 K, so a real crystal's coefficient usually rises further when hot.", "At 300 K the coefficient is the mean Grüneisen parameter, 2.00, times the heat capacity, 2.22 J/(K cm³), over three times the bulk modulus, 70.7 GPa by Reuss's bound, all at the volume that zero-point motion gives at 0 K. The first two multiply to the thermal pressure coefficient, by which the pressure rises at fixed volume: 4.45 MPa/K. The full quasi-harmonic approximation, which lets the crystal soften as it swells, gives 24.0 × 10⁻⁶/K, which is no surer. Here the full approximation takes each frequency as a straight line in the strain. In our test on seven cubic crystals, a fifth to a third of its rise over the first-order value came from that simplification.", "The lower half of the modes, at 73 cm⁻¹ on average and with 95% of their kinetic energy on Ag, have a Grüneisen parameter of 2.22, and add 12.0 × 10⁻⁶/K to the mean coefficient. For the upper half (225 cm⁻¹, 95% on Mg) those are 1.79 and 8.9. In our test, a finer set of wavevectors typically moved such a parameter by under 0.1, but by up to 0.4, and a frequency by up to 6%. The electrons add 0.1 × 10⁻⁶/K to the mean coefficient. No mode at these wavevectors has a negative Grüneisen parameter.", "Zero-point motion changes the static crystal's volume by +0.66%, and warming to 300 K by a further +1.42%, which makes 18.07 Å³ per atom. That takes the bulk modulus from the static crystal's 72.5 GPa to 66.7. The heat capacity at 300 K is 23.9 J/(K·mol of atoms) at constant volume, and 24.8 at constant pressure. Of each, 0.2 is the electrons'.", "The calculated modes' frequencies follow, in cm⁻¹ at the volume of 0 K, with each one's Grüneisen parameter under an even pressure in brackets. At q = (1/4, 0, 0), which stands for 12.5% of the zone: 2 × 66 (1.70), 75 (2.27), 2 × 202 (1.88), 231 (1.79). At q = (1/4, 1/4, 0), which stands for 25.0% of the zone: 37 (1.94), 83 (1.68), 92 (2.13), 198 (1.81), 229 (1.87), 230 (1.72). At q = (1/2, 1/4, 0), which stands for 25.0% of the zone: 67 (2.67), 69 (1.96), 96 (1.82), 194 (1.74), 227 (1.82), 257 (1.73). At q = (1/2, 1/4, 1/4), which stands for 25.0% of the zone: 62 (2.87), 73 (1.84), 83 (2.48), 221 (1.75), 223 (1.82), 250 (1.79). At q = (1/2, 1/2, 1/4), which stands for 12.5% of the zone: 2 × 65 (3.16), 86 (2.41), 218 (1.74), 2 × 249 (1.77). Here q is in the reciprocal axes of the conventional cell.", "In DFT the crystal is stable at the wavevectors that were calculated, near the volume that zero-point motion gives it, and hasn't been tested elsewhere. The electrons are smeared by 0.25 eV, which can hide an instability that comes from states near the Fermi level. The crystal is stable throughout the zone in the learned potentials PET-OMAD, PET-MAD and PET-OMat, on structures that the potentials relaxed and DFT didn't. Left out are defects, melting and other changes of phase, and any anharmonicity beyond the modes' shift with strain."], "on_the_method": {"caveats": ["The wavevectors were chosen by the learned potentials PET-OMAD and PET-MAD, which give 23.8 and 22.8 × 10⁻⁶/K for the mean coefficient, on structures that the potentials relaxed and DFT didn't. In our tests such a set typically missed a denser one's mean coefficient by 1%, and one time in ten by 4%.", "For the upper half (225 cm⁻¹, 95% on Mg) those are 1.79 and 8.9. In our test, a finer set of wavevectors typically moved such a parameter by under 0.1, but by up to 0.4, and a frequency by up to 6%."]}}, "run_times": {"this_calculation": ["PBEsol single point, 17 runs: from 1 s (2 atoms, 256 k-points) to 29 s (8 atoms, 196 k-points) on 4 vCPUs, summing to 3.2 min.", "PBEsol relaxation, 2 runs (2 atoms): 8 s (2,916 k-points, 4 steps) and 8 s (5,488 k-points, 3 steps) on 4 vCPUs (Intel Xeon).", "The learned potential PET-OMAD, relaxation, and quasi-harmonic phonons in supercells (2-atom unit cell): 18 s on 4 vCPUs (Intel Xeon).", "The learned potential PET-MAD, relaxation, and quasi-harmonic phonons in supercells (2-atom unit cell): 26 s on 4 vCPUs (Intel Xeon).", "The learned potential PET-OMat, relaxation, and quasi-harmonic phonons in supercells (2-atom unit cell): 18 s on 4 vCPUs (Intel Xeon).", "Together these used 18 vCPU-minutes."]}}